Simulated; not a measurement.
{"formula": "CeCo2Al8", "space_group": "Pbam", "property": "magnetic ordering temperature, exchange couplings and magnons", "method": {"name": "r²SCAN linear response, with a classical Monte Carlo", "program": "The DFT code and UppASD 6.0.2"}, "notes": ["The spins are turned slightly, with all the electrons free to relax, and the energy is mapped on E = −Σ J e·e over pairs of unit vectors, so a positive J favours parallel spins.", "The response is on a k-mesh of 72 points, with 892 empty bands and a smearing of 0.1 eV.", "The Curie–Weiss temperature is much rougher than an ordering temperature, and can have the wrong sign where couplings compete.", "The remaining notes are on the crystal's structure and ground state.", "r²SCAN leaves the 4f electron of trivalent Ce at the Fermi level, which can make an insulator a metal. A partly filled 4f shell has several states in r²SCAN, and a calculation can end in one that is up to 0.1 eV per atom above the lowest.", "r²SCAN can give a metal moments that are too large, or that the real one lacks, and can choose the wrong order."], "caution": "Some of these results are doubtful; see the notes after them.", "values": {"neel_temperature_K": null}, "structure": {"cell": {"a": 12.369, "b": 14.273, "c": 3.985}, "sites": [["Ce", "4g", 0.1592, 0.1814, 0], ["Co", "4g", 0.0347, 0.5947, 0], ["Co", "4g", 0.1512, 0.9033, 0], ["Al", "2a", 0, 0, 0], ["Al", "2d", 0, 0.5, 0.5], ["Al", "4g", 0.0955, 0.7473, 0], ["Al", "4g", 0.1595, 0.4559, 0], ["Al", "4h", 0.0257, 0.8683, 0.5], ["Al", "4h", 0.0474, 0.3212, 0.5], ["Al", "4h", 0.1587, 0.6207, 0.5], ["Al", "4h", 0.1688, 0.0079, 0.5], ["Al", "4h", 0.2354, 0.8278, 0.5]], "relaxed_in": "r²SCAN", "starting_structure": "a measured one from the Crystallography Open Database"}, "ground_state": {"method": "r²SCAN", "program": "dft", "energy_above_hull_meV_per_atom": 0, "magnetic_order": "antiferromagnetic", "kind_of_order_is_decided_in_this_method": false}, "notes_on_the_results": {"notes": ["Because of the f moments of Ce, none of the figures below is given as a value.", "In this calculation it is a metal. Its spins are Ce 1.07 μB, with what they induce around them. Spin–orbit coupling is left out, and the functional describes the f moments of Ce badly, so what follows may be far from the truth.", "The chief couplings in meV, each with the first atom's number of such neighbours and how their spins lie: Ce–Ce −2.36 (2 at 3.99 Å, opposed), +0.46 (1 at 6.51 Å, parallel), +0.46 (2 at 7.48 Å, opposed), +0.29 (4 at 7.61 Å, parallel), +0.54 (2 at 7.63 Å, opposed), +0.70 (4 at 8.48 Å, parallel).", "All of one atom's couplings add up to: Ce +7.31 meV. In such a sum each counts as positive where it favours this order. The model fades them out between 7 and 14 Å, and each sum is of the faded ones, though the chief couplings are given whole. In the model, parallel spins lie 2.8 meV per spin above this order, with the structure held.", "In the model this order is stable against every small turn, so no spiral, canting or other order lies lower.", "In a classical Monte Carlo (UppASD) it orders at 17 K, against 28 K in mean field. Moments this small change their size as they turn, which the model leaves out, so the temperatures may be wrong by a factor of two or more. The Curie–Weiss temperature is +6.7 K.", "Magnons, by UppASD's linear spin-wave theory without anisotropy: their band is 17 meV wide, and long waves travel at 5.3 km/s in the fastest direction and 2.4 in the slowest. The higher magnons would be broadened by the electrons' spin flips. The model holds these small moments at a fixed size, so its magnons may be far off.", "The remaining notes are on the crystal's structure and ground state.", "The magnetic order is undecided, since the states that were compared may fill their orbitals differently."]}, "run_times": {"this_property": ["r²SCAN single point (88 atoms, 12 k-points, spin-polarised, light settings): 28 s on 16 vCPUs (AMD EPYC).", "r²SCAN single point with exchange couplings (88 atoms, 72 k-points, spin-polarised): 3.9 h on 32 vCPUs (Intel Xeon).", "UppASD, classical Heisenberg Monte Carlo temperature scan with the model's ground state and spin waves (8 spins and 256 couplings per cell, supercells of some thousands of spins): 24 s on 16 vCPUs (AMD EPYC).", "Together these used 124 vCPU-hours."]}}